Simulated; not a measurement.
{"formula": "Rb2NiI5", "space_group": "I4mm", "property": "relaxed structure and formation energy", "method": {"name": "r²SCAN+U+rVV10 (U = 2.4 eV on Ni)", "program": "dft", "known_error": "On oxides and halides with a U in our tests, it missed measured formation enthalpies by 0.03 eV per atom and volumes by 2% on average. Its competing phases and elements may have used any of our builds. Put on one zero, their energies agreed within 0.13 meV per atom in nine of ten, but about one magnetic run in fifty ended in another state."}, "notes": ["A learned potential took the relaxation's first steps, and DFT finished it. No distortion of lower symmetry was looked for, except any that an order of spins or orbitals brings, so the crystal may be unstable against one.", "The values with spin–orbit coupling rest on a further run, with no atom moved and the spins started along c. All the others leave it out.", "The hull is built from a list of measured and predicted phases of these elements, in the same method. Most of those were relaxed by a learned potential and then loosely by DFT, which in a few left the potential's cell as it was.", "The energies of the metals with a U, and of O₂, F₂ and Cl₂, each have a shift that is fitted to measured formation enthalpies.", "A label such as I1 counts that element's sites, in the structure's order.", "The formation energy is relative to bcc Rb, Ni's fitted energy and solid I₂.", "Our list of phases has no other structure of this formula, so none was compared.", "r²SCAN+U+rVV10 can choose the wrong magnetic order, or give one to a crystal that really has none."], "caution": "Some of these results are doubtful; see the notes after them.", "structure": {"cell": {"a": 8.32, "c": 9.521}, "sites": [["Rb", "4b", 0, 0.5, 0], ["Ni", "2a", 0, 0, 0.2084], ["I", "2a", 0, 0, 0.9305], ["I", "8c", 0.2218, 0.2218, 0.2518]], "relaxed_in": "r²SCAN+U+rVV10 (U = 2.4 eV on Ni)", "before_relaxation": {"source": "a calculated one from the Alexandria database", "space_group": "I4mm", "cell": {"a": 8.368, "c": 10.037}, "sites": [["Rb", "4b", 0, 0.5, 0], ["Ni", "2a", 0, 0, 0.2156], ["I", "2a", 0, 0, 0.952], ["I", "8c", 0.2178, 0.2178, 0.2529]]}}, "values": {"formation_energy_eV_per_atom": -0.881, "energy_above_hull_meV_per_atom": 92, "band_gap_eV": 0.0, "states_at_fermi_level_per_eV_per_atom": 0.09, "unenhanced_sommerfeld_coefficient_mJ_per_K2_per_mol_of_atoms": 0.2, "density_g_per_cm3": 4.35, "volume_Å3_per_atom": 41.19, "magnetic_order": "ferromagnetic", "kind_of_order_is_decided_in_this_method": true, "net_moment_μB_per_formula_unit": 1.0, "formation_energy_with_spin_orbit_eV_per_atom": -0.875, "band_gap_with_spin_orbit_eV": 0.0, "states_at_fermi_level_with_spin_orbit_per_eV_per_atom": 0.13, "dimensions_of_bonding": 3, "is_polar": true, "nearest_neighbours_Å": {"Ni–I": 2.64, "Rb–I": 3.79}, "neighbours": {"Rb": "10 I (4 at 3.79, 4 at 3.81 and 2 at 4.21 Å)", "Ni": "5 I (4 at 2.64 and 1 at 2.65 Å) [NiI₅ square pyramid]", "I1": "1 Ni at 2.65 Å and 4 Rb at 4.21 Å", "I2": "1 Ni at 2.64 Å and 4 Rb (2 at 3.79 and 2 at 3.81 Å)"}, "lowest_mixture_of_other_formulas": [{"formula": "NiI2", "space_group": "R-3m", "share_of_atoms": 0.375, "formation_energy_eV_per_atom": -0.283, "structure_is_from": "the Materials Project"}, {"formula": "RbI", "space_group": "Fm-3m", "share_of_atoms": 0.375, "formation_energy_eV_per_atom": -1.71, "structure_is_from": "the Materials Project"}, {"formula": "RbI3", "space_group": "Pnma", "share_of_atoms": 0.25, "formation_energy_eV_per_atom": -0.905, "structure_is_from": "the Materials Project"}], "energy_above_that_mixture_meV_per_atom": 92}, "notes_on_the_results": {"notes": ["The states at the Fermi level are averaged over about 0.1 eV. Its bands overlap so little that this average may be what gives it most of them, so they and the Sommerfeld coefficient are only rough.", "Occupations of the d shells' natural orbitals, out of 1 for each spin, with U = 2.4 eV on Ni: Ni, majority 1.00 × 3, 0.99, 0.92 and minority 1.00 × 2, 0.99, 0.43, 0.20.", "The electrons with a U may settle in several states, and this is the lowest that a search found in this cell.", "Any gap is under 0.05 eV, as the valence and conduction bands touch or nearly do.", "With spin–orbit coupling it has no gap, as the valence and conduction bands, of both spins together, overlap by at least 0.14 eV. Without it there is none, as they touch.", "The crystal comes out as a metal with its U, which suits insulators: a U favours moments, and an order of charges or orbitals that would open a gap can be missed."]}, "run_times": {"relaxation_and_ground_state": ["The learned potential PET-OMat, first guess at the structure, which DFT may not use (8 atoms): 7 s on 4 vCPUs (AMD EPYC).", "r²SCAN+U+rVV10 single point, 8 runs: from 10 s (8 atoms, 75 k-points, light settings) to 44 s (16 atoms, 32 k-points, spin-polarised, light settings) on 4 vCPUs (Intel Xeon), summing to 2.9 min.", "r²SCAN+U+rVV10 single point (16 atoms, 32 k-points, spin-polarised, light settings): 15 s on 16 vCPUs (Intel Xeon).", "r²SCAN+U+rVV10 search for the lowest filling of the orbitals, 2 runs (8 atoms, 2×2×2 k-mesh, spin-polarised, light settings): 29 to 34 s each on 4 vCPUs (Intel Xeon).", "r²SCAN+U+rVV10 relaxation, 5 runs (spin-polarised): from 21 s (8 atoms, 5×5×5 k-mesh, 5 steps) to 58 s (8 atoms, 7×7×7 k-mesh, 4 steps) on 16 vCPUs (Intel Xeon), summing to 3.5 min.", "r²SCAN+U+rVV10 single point with band energies, 4 runs (8 atoms, 288 k-points, spin-polarised): from 21 s (bands at 8 k-points) to 63 s (bands at 219 k-points) on 16 vCPUs (Intel Xeon), summing to 2.5 min.", "r²SCAN+U+rVV10 single point with density of states (8 atoms, 75 k-points, 600-point k-mesh for the density of states, spin-polarised): 50 s on 16 vCPUs (Intel Xeon).", "r²SCAN+U+rVV10+SOC single point with density of states (8 atoms, 75 k-points, 600-point k-mesh for the density of states): 32 s on 16 vCPUs (AMD EPYC).", "r²SCAN+U+rVV10+SOC single point with band energies (8 atoms, 75 k-points, bands at 14 k-points): 19 s on 16 vCPUs (Intel Xeon).", "Together these used 2.4 vCPU-hours."]}}